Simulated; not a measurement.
{"formula": "K3Bi3HfSe8", "space_group": "R-3m", "property": "relaxed structure and formation energy", "method": {"name": "r²SCAN+rVV10", "program": "dft"}, "notes": ["A learned potential took the relaxation's first steps, and DFT finished it. No distortion of lower symmetry was looked for, except any that an order of spins or orbitals brings, so the crystal may be unstable against one.", "The values with spin–orbit coupling rest on a further run, with no atom moved. All the others leave it out. In our tests on four compounds of Pb, formation energies lay 0.12 eV per atom below measured enthalpies on average without the coupling, and 0.03 below with it.", "The hull is built from a list of measured and predicted phases of these elements, in the same method. Most of those were relaxed by a learned potential and then loosely by DFT, which in a few left the potential's cell as it was.", "In our tests the cohesive energies of 22 transition metals missed by 0.4 eV per atom on average, and a compound carries its elements' errors in proportion.", "Without spin–orbit coupling, which lowers free atoms of Tl, Pb, Bi and Po, the cohesive energy is too high.", "A label such as Se1 counts that element's sites, in the structure's order.", "The formation energy is relative to bcc K, rhombohedral Bi, hcp Hf and trigonal Se.", "Our list of phases has no other structure of this formula, so none was compared.", "Without spin–orbit coupling, the gap in r²SCAN+rVV10 of a compound of Pb, Bi or Po can be far wider than the real one, as it is in PbTe and Bi₂Te₃.", "With spin–orbit coupling a gap in r²SCAN+rVV10 is usually too narrow, so it needn't be nearer the real one than the gap without."], "structure": {"cell": {"a": 8.307, "c": 23.252}, "sites": [["K", "9d", 0.5, 0, 0.5], ["Bi", "9e", 0.5, 0, 0], ["Hf", "3a", 0, 0, 0], ["Se", "6c", 0, 0, 0.2608], ["Se", "18h", 0.1544, 0.8456, 0.0667]], "relaxed_in": "r²SCAN+rVV10", "before_relaxation": {"source": "a calculated one from the Alexandria database", "space_group": "R-3m", "cell": {"a": 8.41, "c": 23.735}, "sites": [["K", "9d", 0.5, 0, 0.5], ["Bi", "9e", 0.5, 0, 0], ["Hf", "3a", 0, 0, 0], ["Se", "6c", 0, 0, 0.2619], ["Se", "18h", 0.1536, 0.8464, 0.0654]]}}, "values": {"formation_energy_eV_per_atom": -1.042, "energy_above_hull_meV_per_atom": 9, "cohesive_energy_eV_per_atom": 3.62, "band_gap_eV": 1.86, "gap_is_direct": false, "least_direct_gap_eV": 2.19, "density_g_per_cm3": 5.57, "volume_Å3_per_atom": 30.88, "magnetic_order": "none", "formation_energy_with_spin_orbit_eV_per_atom": -0.98, "band_gap_with_spin_orbit_eV": 1.28, "least_direct_gap_with_spin_orbit_eV": 1.62, "dimensions_of_bonding": 3, "is_polar": false, "nearest_neighbours_Å": {"Hf–Se": 2.71, "Bi–Se": 2.93, "K–Se": 3.25}, "neighbours": {"K": "6 Se (2 at 3.25 and 4 at 3.28 Å) [KSe₆ octahedron, angles 72 to 108°]", "Bi": "6 Se at 2.93 Å [BiSe₆ octahedron, angles 81 to 99°]", "Hf": "6 Se at 2.71 Å [HfSe₆ octahedron]", "Se1": "3 Bi at 2.93 Å and 3 K at 3.25 Å", "Se2": "1 Hf at 2.71 Å, 2 Bi at 2.93 Å and 2 K at 3.28 Å"}, "lowest_mixture_of_other_formulas": [{"formula": "KBiSe2", "space_group": "R-3m", "share_of_atoms": 0.8, "formation_energy_eV_per_atom": -0.928}, {"formula": "HfSe2", "space_group": "P-3m1", "share_of_atoms": 0.2, "formation_energy_eV_per_atom": -1.545, "structure_is_from": "the Materials Project"}], "energy_above_that_mixture_meV_per_atom": 9}, "notes_on_the_results": {"notes": ["Through its 6 Se, Bi shares edges with 4 Bi and 2 Hf. Through its 6 Se, Hf shares edges with 6 Bi. That count leaves out K.", "The relaxed crystal is itself among the listed phases, one from Alexandria.", "No moments survive from a start with parallel spins.", "The band gap is indirect, from a point near k = (0.27, 0.23, 0.03) to the zone-boundary point k = (0, 0, 1.5). The least direct gap lies at the zone-boundary point k = (0.5, 0, 0.5). Here k is in the reciprocal axes of the conventional cell."], "on_the_method": {"known_error": "On compounds with a large volume per atom in our tests, it missed measured formation enthalpies by 0.06 eV per atom and volumes by 1.7% on average. Its competing phases and elements may have used any of our builds. Put on one zero, their energies agreed within 0.13 meV per atom in nine of ten, but about one magnetic run in fifty ended in another state."}}, "run_times": {"relaxation_and_ground_state": ["The learned potential PET-MAD, first guess at the structure, which DFT may not use (15 atoms): 14 s on 4 vCPUs (AMD EPYC).", "r²SCAN+rVV10 single point, 3 runs (15 atoms): from 10 s (16 k-points) to 26 s (108 k-points) on 4 vCPUs (Intel Xeon), summing to 60 s.", "r²SCAN+rVV10 relaxation (15 atoms, 25 k-points, 5 steps): 9 s on 16 vCPUs (Intel Xeon).", "r²SCAN+rVV10 single point with band energies, 2 runs (15 atoms, 25 k-points): 11 s (bands at 40 k-points) and 39 s (bands at 37 k-points) on 16 vCPUs (Intel Xeon).", "r²SCAN+rVV10+SOC single point with band energies, 2 runs (15 atoms, 16 k-points): 13 s (bands at 10 k-points) and 15 s (with a search for the band edges over many further k-points) on 16 vCPUs (Intel Xeon).", "Together these used 28 vCPU-minutes."]}}